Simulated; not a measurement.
{"formula": "Ag2AuSbSe4", "space_group": "I-4", "property": "band gap", "method": {"name": "HSE06, without phonons or spin–orbit coupling, but for the values that name the coupling", "program": "dft", "known_error": "In our tests HSE06 closed several narrow gaps, of up to 0.3 eV, and an optical one of 0.75 eV. A zero can also be false where the real crystal has a lower symmetry."}, "notes": ["The calculation keeps the crystal's symmetry, so it could miss a gap that needs orbitals or charges to order, or atoms to pair.", "The remaining notes are on the crystal's structure and ground state.", "r²SCAN+rVV10 puts Cu's and Ag's filled d levels too high, so such a compound's gap is typically 0.6 to 1.1 eV too narrow, and can close."], "values": {"band_gap_eV": 0.0, "band_gap_with_spin_orbit_eV": 0.0}, "structure": {"cell": {"a": 6.027, "c": 11.864}, "sites": [["Ag", "2a", 0, 0, 0], ["Ag", "2c", 0, 0.5, 0.25], ["Au", "2b", 0, 0, 0.5], ["Sb", "2d", 0, 0.5, 0.75], ["Se", "8g", 0.24, 0.2536, 0.6247]], "relaxed_in": "r²SCAN+rVV10", "starting_structure": "a calculated one from the Alexandria database"}, "ground_state": {"method": "r²SCAN+rVV10", "program": "dft", "energy_above_hull_meV_per_atom": 124, "band_gap_eV": 0.0, "band_gap_with_spin_orbit_eV": 0.0, "magnetic_order": "none"}, "notes_on_the_results": {"notes": ["The bands touch, cross or nearly do, so any gap is under 0.05 eV.", "The band edges aren't followed once the gap has closed, so how far the bands overlap or have crossed is unknown.", "When HSE06 is made self-consistent with spin–orbit coupling, any gap is still under 0.05 eV."]}, "run_times": {"this_property": ["HSE06 single point with band energies (8 atoms, 75 k-points, bands at 4 k-points): 31 s on 16 vCPUs (AMD EPYC).", "HSE06 single point (8 atoms, 75 k-points): 23 s on 16 vCPUs (AMD EPYC).", "HSE06+SOC single point with band energies (8 atoms, 75 k-points, bands at 1 k-point): 2.1 min on 32 vCPUs (AMD EPYC).", "Together these used 83 vCPU-minutes."]}}